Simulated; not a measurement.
{"material": "amorphous Hf₀.₇Zn₀.₃O₁.₇ on 4H-SiC", "family": "amorphous insulators on GaN and silicon carbide", "design": {"channel": "4H-SiC", "host": "Hf", "guest": "Zn", "share": 0.3, "nitrogen": 0}, "what": "one periodic stack of amorphous Hf₀.₇Zn₀.₃O₁.₇ and 4H-SiC(0001), with two interfaces", "formula": "Hf26Zn11C120H24O75Si120", "method": "Quenched from the melt with the learned potential PET-MAD, and partly relaxed in r²SCAN with the channel's inner planes held. The barriers use this stack's line-up, HSE06 edges for the channel, and dielectric-dependent PBE0 edges for the vibrating glass. The channel is two mirrored halves, whose backs are capped with hydrogen and face each other across a gap.", "check_against_measurements": {"summary": "Barriers for holes were compared with 18 photoemission values from three groups, mostly of simple oxides on GaN. A change of insulator within one group's values was 0.63 eV off, against 1.03 eV for predicting no change, but among the metal oxides alone it was hardly better than predicting no change. Barriers for electrons failed the same check (1.6 eV off, no better than no change), and oxynitrides, the interface's own dipole and the other properties are unchecked.", "properties": {"barrier for holes": {"bar": "missed, with an error in a change of 0.63 eV, where 0.5 was allowed and predicting no change gives 1.03", "least_change_taken_as_resolved": "0.65 eV"}}, "failed": {"barrier for electrons": "an error in a change of 1.63 eV, against a bar of 0.50 and 1.60 for predicting no change"}}, "known_limit": "Against 12 measured cases on GaN and SiC, ten of this method's conduction edges were within about 0.8 eV, as often high as low. MgO's was about 3 eV too low, and that of an oxide of Al and Ti 1.5 eV too high. So a change in the barrier for electrons between insulators was no better than predicting none.", "caveats": ["By our own rule, a cell is partly crystallised if its cations' strongest Bragg peak is over half a perfect crystal's. Glassy ones have 0.15 to 0.4 of it, and some lie between.", "The hybrid's gaps of these glasses can miss those of real films by about 2 eV either way. Silica's is 9.9 eV against a measured 8.9 (Afanas'ev and Stesmans, 2000), and MgO's barriers on GaN are 2.3 eV for holes and 0.1 for electrons, against a measured 1.2 and 2.8 (Supardan and colleagues, 2019)."], "against_photoemission": "This very pair wasn't compared. In the check's HfO₂ on 4H-SiC, the insulator's conduction edge over the channel's valence edge is 0.23 eV above one group's measured value, and the barrier for holes is 0.57 eV above one group's measured value. This design may miss by another amount.", "quench_ps": 13.8, "partly_crystallised": false, "strongest_bragg_peak_of_the_cations": 0.296, "barriers_ev": {"electrons": 0.656, "holes": 1.785}, "r2scan_gap_at_one_k_point_ev": 2.973, "largest_force_left_ev_angstrom": 0.771, "structure_from_learned_potential": {"lattice_angstrom": [[9.228, 5.328, 0.0], [-9.228, 5.328, 0.0], [0.0, 0.0, 45.529]], "sites_fractional": [["Si", 0.0039, 0.5079, 0.6031], ["Si", 0.1697, 0.8385, 0.6026], ["Si", 0.0006, 0.0058, 0.6017], ["Si", 0.1721, 0.3399, 0.6002], ["Si", 0.3348, 0.6675, 0.6011], ["Si", 0.3354, 0.1721, 0.6014], ["Si", 0.5019, 0.5032, 0.6004], ["Si", 0.6695, 0.8402, 0.6038], ["Si", 0.4986, 0.0068, 0.5997], ["Si", 0.6686, 0.3396, 0.6011], ["Si", 0.8342, 0.6746, 0.6056], ["Si", 0.8294, 0.1689, 0.6019], ["C", 0.1698, 0.6721, 0.5883], ["C", 0.331, 0.0036, 0.5874], ["C", 0.1679, 0.1703, 0.5878], ["C", 0.3363, 0.5045, 0.5865], ["C", 0.5018, 0.8371, 0.5889], ["C", 0.5013, 0.3365, 0.5872], ["C", 0.6701, 0.6735, 0.5895], ["C", 0.8334, 0.0039, 0.5882], ["C", 0.6676, 0.1722, 0.5872], ["C", 0.8366, 0.5085, 0.5896], ["C", 0.001, 0.8369, 0.5898], ["C", 0.0002, 0.3373, 0.5893], ["Si", 0.167, 0.6676, 0.5468], ["Si", 0.3323, 0.0003, 0.5463], ["Si", 0.1667, 0.1669, 0.5464], ["Si", 0.3338, 0.5008, 0.5459], ["Si", 0.5006, 0.8336, 0.5469], ["Si", 0.5, 0.3335, 0.5462], ["Si", 0.6681, 0.6684, 0.5473], ["Si", 0.8331, 0.0003, 0.5468], ["Si", 0.6671, 0.1678, 0.5462], ["Si", 0.8341, 0.5023, 0.5474], ["Si", 0.9997, 0.8332, 0.5474], ["Si", 0.9996, 0.3339, 0.547], ["C", 0.1667, 0.5, 0.5329], ["C", 0.3333, 0.8333, 0.5329], ["C", 0.1667, 1.0, 0.5329], ["C", 0.3333, 0.3333, 0.5329], ["C", 0.5, 0.6667, 0.5329], ["C", 0.5, 0.1667, 0.5329], ["C", 0.6667, 0.5, 0.5329], ["C", 0.8333, 0.8333, 0.5329], ["C", 0.6667, 1.0, 0.5329], ["C", 0.8333, 0.3333, 0.5329], ["C", 0.0, 0.6667, 0.5329], ["C", 0.0, 0.1667, 0.5329], ["Si", 0.1667, 0.5, 0.4913], ["Si", 0.3333, 0.8333, 0.4913], ["Si", 0.1667, 1.0, 0.4913], ["Si", 0.3333, 0.3333, 0.4913], ["Si", 0.5, 0.6667, 0.4913], ["Si", 0.5, 0.1667, 0.4913], ["Si", 0.6667, 0.5, 0.4913], ["Si", 0.8333, 0.8333, 0.4913], ["Si", 0.6667, 1.0, 0.4913], ["Si", 0.8333, 0.3333, 0.4913], ["Si", 0.0, 0.6667, 0.4913], ["Si", 0.0, 0.1667, 0.4913], ["C", 0.1667, 0.6667, 0.4774], ["C", 0.3333, 0.0, 0.4774], ["C", 0.1667, 0.1667, 0.4774], ["C", 0.3333, 0.5, 0.4774], ["C", 0.5, 0.8333, 0.4774], ["C", 0.5, 0.3333, 0.4774], ["C", 0.6667, 0.6667, 0.4774], ["C", 0.8333, 0.0, 0.4774], ["C", 0.6667, 0.1667, 0.4774], ["C", 0.8333, 0.5, 0.4774], ["C", 0.0, 0.8333, 0.4774], ["C", 0.0, 0.3333, 0.4774], ["Si", 0.1667, 0.6667, 0.436], ["Si", 0.3333, 0.0, 0.436], ["Si", 0.1667, 0.1667, 0.436], ["Si", 0.3333, 0.5, 0.436], ["Si", 0.5, 0.8333, 0.436], ["Si", 0.5, 0.3333, 0.436], ["Si", 0.6667, 0.6667, 0.436], ["Si", 0.8333, 0.0, 0.436], ["Si", 0.6667, 0.1667, 0.436], ["Si", 0.8333, 0.5, 0.436], ["Si", 0.0, 0.8333, 0.436], ["Si", 0.0, 0.3333, 0.436], ["C", 1.0, 0.5, 0.4223], ["C", 0.1667, 0.8333, 0.4223], ["C", 0.0, 0.0, 0.4223], ["C", 0.1667, 0.3333, 0.4223], ["C", 0.3333, 0.6667, 0.4223], ["C", 0.3333, 0.1667, 0.4223], ["C", 0.5, 0.5, 0.4223], ["C", 0.6667, 0.8333, 0.4223], ["C", 0.5, 1.0, 0.4223], ["C", 0.6667, 0.3333, 0.4223], ["C", 0.8333, 0.6667, 0.4223], ["C", 0.8333, 0.1667, 0.4223], ["Si", 1.0, 0.5, 0.3807], ["Si", 0.1667, 0.8333, 0.3807], ["Si", 0.0, 0.0, 0.3807], ["Si", 0.1667, 0.3333, 0.3807], ["Si", 0.3333, 0.6667, 0.3807], ["Si", 0.3333, 0.1667, 0.3807], ["Si", 0.5, 0.5, 0.3807], ["Si", 0.6667, 0.8333, 0.3807], ["Si", 0.5, 1.0, 0.3807], ["Si", 0.6667, 0.3333, 0.3807], ["Si", 0.8333, 0.6667, 0.3807], ["Si", 0.8333, 0.1667, 0.3807], ["C", 0.1667, 0.6667, 0.3668], ["C", 0.3333, 0.0, 0.3668], ["C", 0.1667, 0.1667, 0.3668], ["C", 0.3333, 0.5, 0.3668], ["C", 0.5, 0.8333, 0.3668], ["C", 0.5, 0.3333, 0.3668], ["C", 0.6667, 0.6667, 0.3668], ["C", 0.8333, 0.0, 0.3668], ["C", 0.6667, 0.1667, 0.3668], ["C", 0.8333, 0.5, 0.3668], ["C", 0.0, 0.8333, 0.3668], ["C", 0.0, 0.3333, 0.3668], ["H", 0.1667, 0.6667, 0.3433], ["H", 0.3333, 0.0, 0.3433], ["H", 0.1667, 0.1667, 0.3433], ["H", 0.3333, 0.5, 0.3433], ["H", 0.5, 0.8333, 0.3433], ["H", 0.5, 0.3333, 0.3433], ["H", 0.6667, 0.6667, 0.3433], ["H", 0.8333, 0.0, 0.3433], ["H", 0.6667, 0.1667, 0.3433], ["H", 0.8333, 0.5, 0.3433], ["H", 0.0, 0.8333, 0.3433], ["H", 0.0, 0.3333, 0.3433], ["Si", 0.9995, 0.5009, 0.0002], ["Si", 0.1677, 0.8354, 0.9998], ["Si", 0.0008, 0.0005, 0.0005], ["Si", 0.1694, 0.3354, 1.0], ["Si", 0.336, 0.6704, 0.9999], ["Si", 0.3318, 0.1679, 0.9995], ["Si", 0.5009, 0.5002, 0.9997], ["Si", 0.6673, 0.8319, 0.9998], ["Si", 0.5008, 0.0006, 0.9998], ["Si", 0.6676, 0.3331, 0.0013], ["Si", 0.8355, 0.6651, 0.9995], ["Si", 0.834, 0.1661, 0.9999], ["C", 0.1677, 0.6686, 0.0132], ["C", 0.3334, 0.0019, 0.0133], ["C", 0.1667, 0.1678, 0.014], ["C", 0.335, 0.5024, 0.0135], ["C", 0.5022, 0.8346, 0.014], ["C", 0.4988, 0.333, 0.0135], ["C", 0.6679, 0.6656, 0.0131], ["C", 0.8334, 0.9992, 0.0135], ["C", 0.6677, 0.1659, 0.0138], ["C", 0.8341, 0.4998, 0.0145], ["C", 0.0013, 0.8339, 0.0136], ["C", 0.0013, 0.3342, 0.0133], ["Si", 0.1669, 0.6672, 0.0551], ["Si", 0.3331, 0.0004, 0.0551], ["Si", 0.1667, 0.1669, 0.0553], ["Si", 0.3337, 0.5006, 0.0551], ["Si", 0.5005, 0.8336, 0.0553], ["Si", 0.4994, 0.3332, 0.0552], ["Si", 0.6668, 0.6663, 0.055], ["Si", 0.8331, 0.9997, 0.0552], ["Si", 0.6669, 0.1662, 0.0553], ["Si", 0.8336, 0.5001, 0.0555], ["Si", 0.0003, 0.8333, 0.0552], ["Si", 0.0002, 0.3335, 0.0551], ["C", 0.1667, 0.5, 0.069], ["C", 0.3333, 0.8333, 0.069], ["C", 0.1667, 1.0, 0.069], ["C", 0.3333, 0.3333, 0.069], ["C", 0.5, 0.6667, 0.069], ["C", 0.5, 0.1667, 0.069], ["C", 0.6667, 0.5, 0.069], ["C", 0.8333, 0.8333, 0.069], ["C", 0.6667, 1.0, 0.069], ["C", 0.8333, 0.3333, 0.069], ["C", 0.0, 0.6667, 0.069], ["C", 0.0, 0.1667, 0.069], ["Si", 0.1667, 0.5, 0.1106], ["Si", 0.3333, 0.8333, 0.1106], ["Si", 0.1667, 1.0, 0.1106], ["Si", 0.3333, 0.3333, 0.1106], ["Si", 0.5, 0.6667, 0.1106], ["Si", 0.5, 0.1667, 0.1106], ["Si", 0.6667, 0.5, 0.1106], ["Si", 0.8333, 0.8333, 0.1106], ["Si", 0.6667, 1.0, 0.1106], ["Si", 0.8333, 0.3333, 0.1106], ["Si", 0.0, 0.6667, 0.1106], ["Si", 0.0, 0.1667, 0.1106], ["C", 0.1667, 0.6667, 0.1245], ["C", 0.3333, 0.0, 0.1245], ["C", 0.1667, 0.1667, 0.1245], ["C", 0.3333, 0.5, 0.1245], ["C", 0.5, 0.8333, 0.1245], ["C", 0.5, 0.3333, 0.1245], ["C", 0.6667, 0.6667, 0.1245], ["C", 0.8333, 0.0, 0.1245], ["C", 0.6667, 0.1667, 0.1245], ["C", 0.8333, 0.5, 0.1245], ["C", 0.0, 0.8333, 0.1245], ["C", 0.0, 0.3333, 0.1245], ["Si", 0.1667, 0.6667, 0.1659], ["Si", 0.3333, 0.0, 0.1659], ["Si", 0.1667, 0.1667, 0.1659], ["Si", 0.3333, 0.5, 0.1659], ["Si", 0.5, 0.8333, 0.1659], ["Si", 0.5, 0.3333, 0.1659], ["Si", 0.6667, 0.6667, 0.1659], ["Si", 0.8333, 0.0, 0.1659], ["Si", 0.6667, 0.1667, 0.1659], ["Si", 0.8333, 0.5, 0.1659], ["Si", 0.0, 0.8333, 0.1659], ["Si", 0.0, 0.3333, 0.1659], ["C", 1.0, 0.5, 0.1796], ["C", 0.1667, 0.8333, 0.1796], ["C", 0.0, 0.0, 0.1796], ["C", 0.1667, 0.3333, 0.1796], ["C", 0.3333, 0.6667, 0.1796], ["C", 0.3333, 0.1667, 0.1796], ["C", 0.5, 0.5, 0.1796], ["C", 0.6667, 0.8333, 0.1796], ["C", 0.5, 1.0, 0.1796], ["C", 0.6667, 0.3333, 0.1796], ["C", 0.8333, 0.6667, 0.1796], ["C", 0.8333, 0.1667, 0.1796], ["Si", 1.0, 0.5, 0.2212], ["Si", 0.1667, 0.8333, 0.2212], ["Si", 0.0, 0.0, 0.2212], ["Si", 0.1667, 0.3333, 0.2212], ["Si", 0.3333, 0.6667, 0.2212], ["Si", 0.3333, 0.1667, 0.2212], ["Si", 0.5, 0.5, 0.2212], ["Si", 0.6667, 0.8333, 0.2212], ["Si", 0.5, 1.0, 0.2212], ["Si", 0.6667, 0.3333, 0.2212], ["Si", 0.8333, 0.6667, 0.2212], ["Si", 0.8333, 0.1667, 0.2212], ["C", 0.1667, 0.6667, 0.2351], ["C", 0.3333, 0.0, 0.2351], ["C", 0.1667, 0.1667, 0.2351], ["C", 0.3333, 0.5, 0.2351], ["C", 0.5, 0.8333, 0.2351], ["C", 0.5, 0.3333, 0.2351], ["C", 0.6667, 0.6667, 0.2351], ["C", 0.8333, 0.0, 0.2351], ["C", 0.6667, 0.1667, 0.2351], ["C", 0.8333, 0.5, 0.2351], ["C", 0.0, 0.8333, 0.2351], ["C", 0.0, 0.3333, 0.2351], ["H", 0.1667, 0.6667, 0.2586], ["H", 0.3333, 0.0, 0.2586], ["H", 0.1667, 0.1667, 0.2586], ["H", 0.3333, 0.5, 0.2586], ["H", 0.5, 0.8333, 0.2586], ["H", 0.5, 0.3333, 0.2586], ["H", 0.6667, 0.6667, 0.2586], ["H", 0.8333, 0.0, 0.2586], ["H", 0.6667, 0.1667, 0.2586], ["H", 0.8333, 0.5, 0.2586], ["H", 0.0, 0.8333, 0.2586], ["H", 0.0, 0.3333, 0.2586], ["O", 0.0326, 0.3448, 0.9052], ["Hf", 0.357, 0.849, 0.9348], ["Zn", 0.4665, 0.7352, 0.7136], ["O", 0.1779, 0.3013, 0.7936], ["Hf", 0.1474, 0.9991, 0.9331], ["O", 0.1702, 0.8395, 0.9625], ["O", 0.4917, 0.4964, 0.9633], ["Hf", 0.6584, 0.0111, 0.8856], ["O", 0.679, 0.8576, 0.6404], ["O", 0.4674, 0.4913, 0.8023], ["O", 0.0792, 0.5102, 0.7552], ["O", 0.558, 0.6535, 0.686], ["Hf", 0.7923, 0.2348, 0.8206], ["O", 0.2435, 0.1469, 0.7394], ["Zn", 0.0016, 0.3349, 0.9457], ["O", 0.3437, 0.0723, 0.6898], ["O", 0.5372, 0.3569, 0.7435], ["Hf", 0.3368, 0.3411, 0.7614], ["O", 0.8699, 0.2793, 0.7295], ["O", 0.3267, 0.6494, 0.6375], ["O", 0.5736, 0.1151, 0.743], ["O", 0.8424, 0.1645, 0.9637], ["Hf", 0.9049, 0.8452, 0.7586], ["Zn", 0.831, 0.9911, 0.9439], ["O", 0.0092, 0.9561, 0.6913], ["O", 0.6451, 0.162, 0.9052], ["O", 0.5115, 0.8407, 0.9105], ["Hf", 0.4994, 0.3366, 0.82], ["O", 0.6677, 0.3472, 0.6368], ["O", 0.5642, 0.8428, 0.7491], ["O", 0.0843, 0.2853, 0.688], ["Hf", 0.9805, 0.6501, 0.9335], ["O", 0.5577, 0.8346, 0.8174], ["O", 0.2664, 0.8563, 0.7437], ["O", 0.3678, 0.1956, 0.7914], ["Zn", 0.8595, 0.5247, 0.6631], ["O", 0.4812, 0.3169, 0.9095], ["O", 0.0495, 0.978, 0.7873], ["O", 0.3708, 0.1975, 0.8489], ["O", 0.9219, 0.0614, 0.7469], ["Hf", 0.2084, 0.5263, 0.8909], ["O", 0.7894, 0.1422, 0.783], ["O", 0.1738, 0.6682, 0.9159], ["O", 0.0452, 0.5986, 0.6925], ["O", 0.1691, 0.3713, 0.8584], ["O", 0.4988, 0.001, 0.8573], ["Hf", 0.5282, 0.6994, 0.7842], ["Hf", 0.6618, 0.3337, 0.9239], ["O", 0.4944, 0.4972, 0.6357], ["Hf", 0.7226, 0.0463, 0.7398], ["O", 0.6657, 0.3312, 0.9659], ["Hf", 0.8045, 0.8271, 0.6768], ["Hf", 0.0251, 0.1733, 0.8769], ["O", 0.7411, 0.9676, 0.6967], ["O", 0.1868, 0.3467, 0.636], ["O", 0.6706, 0.8286, 0.9635], ["Zn", 0.417, 0.1145, 0.8809], ["Zn", 0.0812, 0.1362, 0.7156], ["O", 0.8421, 0.0247, 0.9028], ["Hf", 0.3508, 0.4759, 0.6656], ["Hf", 0.3691, 0.0616, 0.7323], ["O", 0.0699, 0.0568, 0.8499], ["Hf", 0.5116, 0.2541, 0.6685], ["O", 0.1793, 0.8421, 0.6396], ["Hf", 0.0105, 0.2896, 0.7706], ["Hf", 0.6189, 0.0025, 0.6656], ["O", 0.0036, 0.8268, 0.9142], ["Hf", 0.2239, 0.7125, 0.6671], ["Zn", 0.1686, 0.006, 0.6626], ["O", 0.1769, 0.3395, 0.9637], ["O", 0.34, 0.1737, 0.6375], ["O", 0.834, 0.6877, 0.6429], ["O", 0.4891, 0.9931, 0.9643], ["O", 0.8338, 0.4981, 0.9088], ["O", 0.4239, 0.8535, 0.6847], ["O", 0.9852, 0.3828, 0.8094], ["O", 0.4227, 0.3674, 0.6895], ["O", 0.0003, 0.0129, 0.6379], ["Hf", 0.5987, 0.5323, 0.7162], ["O", 0.7884, 0.7298, 0.7175], ["O", 0.9718, 0.7064, 0.7665], ["Zn", 0.9979, 0.187, 0.6536], ["O", 0.3166, 0.9913, 0.913], ["O", 0.3464, 0.6869, 0.9639], ["O", 0.2752, 0.5757, 0.6941], ["O", 0.7316, 0.7523, 0.7811], ["Zn", 0.205, 0.4658, 0.8207], ["Zn", 0.5076, 0.6797, 0.9411], ["O", 0.1686, 0.3449, 0.7391], ["O", 0.3677, 0.5235, 0.9131], ["O", 0.0027, 0.9999, 0.9642], ["O", 0.4968, 0.0199, 0.635], ["O", 0.2737, 0.6619, 0.857], ["O", 0.3169, 0.1715, 0.9631], ["O", 0.8152, 0.1567, 0.6381], ["O", 0.6309, 0.1707, 0.686], ["O", 0.4574, 0.5557, 0.7455], ["O", 0.2331, 0.8746, 0.8117], ["Hf", 0.3386, 0.3434, 0.9344], ["O", 0.6806, 0.3352, 0.8228], ["Zn", 0.6983, 0.31, 0.7249], ["Hf", 0.378, 0.8242, 0.8311], ["Hf", 0.1532, 0.7104, 0.7728], ["O", 0.8267, 0.1435, 0.8554], ["O", 0.2969, 0.6557, 0.7967], ["O", 0.168, 0.174, 0.9109], ["O", 0.9981, 0.501, 0.964], ["Hf", 0.0705, 0.4398, 0.7124], ["Hf", 0.1885, 0.0446, 0.8178], ["O", 0.0168, 0.5292, 0.6389], ["O", 0.7015, 0.4415, 0.6926], ["O", 0.8492, 0.6598, 0.9643]]}, "structure_after_r2scan": {"lattice_angstrom": [[9.228, 5.328, 0.0], [-9.228, 5.328, 0.0], [0.0, 0.0, 45.529]], "sites_fractional": [["Si", 0.0017, 0.5023, 0.6021], ["Si", 0.1677, 0.832, 0.6027], ["Si", 0.0007, 0.0015, 0.6017], ["Si", 0.1684, 0.3338, 0.6003], ["Si", 0.3316, 0.6615, 0.6011], ["Si", 0.3327, 0.1669, 0.6012], ["Si", 0.5, 0.4993, 0.5997], ["Si", 0.6678, 0.8336, 0.6031], ["Si", 0.4969, 0.0045, 0.6005], ["Si", 0.6668, 0.3348, 0.6012], ["Si", 0.8311, 0.6676, 0.6051], ["Si", 0.8269, 0.1626, 0.6022], ["C", 0.1679, 0.6673, 0.5879], ["C", 0.3294, 0.9988, 0.5875], ["C", 0.1668, 0.1667, 0.5875], ["C", 0.3334, 0.4993, 0.5865], ["C", 0.4997, 0.8341, 0.5896], ["C", 0.4999, 0.3323, 0.5873], ["C", 0.6683, 0.6685, 0.5888], ["C", 0.8324, 0.9989, 0.5882], ["C", 0.6658, 0.168, 0.5874], ["C", 0.8341, 0.5031, 0.5893], ["C", 0.9994, 0.8318, 0.5899], ["C", 0.9977, 0.3321, 0.5891], ["Si", 0.1669, 0.667, 0.5466], ["Si", 0.3321, 0.9995, 0.5464], ["Si", 0.1667, 0.1665, 0.5464], ["Si", 0.3331, 0.4998, 0.5459], ["Si", 0.5001, 0.8333, 0.5471], ["Si", 0.4998, 0.3326, 0.5463], ["Si", 0.6679, 0.6676, 0.547], ["Si", 0.833, 0.9996, 0.5468], ["Si", 0.6668, 0.1671, 0.5464], ["Si", 0.8335, 0.5012, 0.5472], ["Si", 0.9996, 0.8324, 0.5474], ["Si", 0.9991, 0.3328, 0.547], ["C", 0.1667, 0.5, 0.5329], ["C", 0.3333, 0.8333, 0.5329], ["C", 0.1667, 1.0, 0.5329], ["C", 0.3333, 0.3333, 0.5329], ["C", 0.5, 0.6667, 0.5329], ["C", 0.5, 0.1667, 0.5329], ["C", 0.6667, 0.5, 0.5329], ["C", 0.8333, 0.8333, 0.5329], ["C", 0.6667, 1.0, 0.5329], ["C", 0.8333, 0.3333, 0.5329], ["C", 0.0, 0.6667, 0.5329], ["C", 0.0, 0.1667, 0.5329], ["Si", 0.1667, 0.5, 0.4913], ["Si", 0.3333, 0.8333, 0.4913], ["Si", 0.1667, 1.0, 0.4913], ["Si", 0.3333, 0.3333, 0.4913], ["Si", 0.5, 0.6667, 0.4913], ["Si", 0.5, 0.1667, 0.4913], ["Si", 0.6667, 0.5, 0.4913], ["Si", 0.8333, 0.8333, 0.4913], ["Si", 0.6667, 1.0, 0.4913], ["Si", 0.8333, 0.3333, 0.4913], ["Si", 0.0, 0.6667, 0.4913], ["Si", 0.0, 0.1667, 0.4913], ["C", 0.1667, 0.6667, 0.4774], ["C", 0.3333, 0.0, 0.4774], ["C", 0.1667, 0.1667, 0.4774], ["C", 0.3333, 0.5, 0.4774], ["C", 0.5, 0.8333, 0.4774], ["C", 0.5, 0.3333, 0.4774], ["C", 0.6667, 0.6667, 0.4774], ["C", 0.8333, 0.0, 0.4774], ["C", 0.6667, 0.1667, 0.4774], ["C", 0.8333, 0.5, 0.4774], ["C", 0.0, 0.8333, 0.4774], ["C", 0.0, 0.3333, 0.4774], ["Si", 0.1667, 0.6667, 0.436], ["Si", 0.3333, 0.0, 0.436], ["Si", 0.1667, 0.1667, 0.436], ["Si", 0.3333, 0.5, 0.436], ["Si", 0.5, 0.8333, 0.436], ["Si", 0.5, 0.3333, 0.436], ["Si", 0.6667, 0.6667, 0.436], ["Si", 0.8333, 0.0, 0.436], ["Si", 0.6667, 0.1667, 0.436], ["Si", 0.8333, 0.5, 0.436], ["Si", 0.0, 0.8333, 0.436], ["Si", 0.0, 0.3333, 0.436], ["C", 1.0, 0.5, 0.4223], ["C", 0.1667, 0.8333, 0.4223], ["C", 0.0, 0.0, 0.4223], ["C", 0.1667, 0.3333, 0.4223], ["C", 0.3333, 0.6667, 0.4223], ["C", 0.3333, 0.1667, 0.4223], ["C", 0.5, 0.5, 0.4223], ["C", 0.6667, 0.8333, 0.4223], ["C", 0.5, 1.0, 0.4223], ["C", 0.6667, 0.3333, 0.4223], ["C", 0.8333, 0.6667, 0.4223], ["C", 0.8333, 0.1667, 0.4223], ["Si", 1.0, 0.5, 0.3807], ["Si", 0.1667, 0.8333, 0.3807], ["Si", 0.0, 0.0, 0.3807], ["Si", 0.1667, 0.3333, 0.3807], ["Si", 0.3333, 0.6667, 0.3807], ["Si", 0.3333, 0.1667, 0.3807], ["Si", 0.5, 0.5, 0.3807], ["Si", 0.6667, 0.8333, 0.3807], ["Si", 0.5, 1.0, 0.3807], ["Si", 0.6667, 0.3333, 0.3807], ["Si", 0.8333, 0.6667, 0.3807], ["Si", 0.8333, 0.1667, 0.3807], ["C", 0.1667, 0.6667, 0.3668], ["C", 0.3333, 0.0, 0.3668], ["C", 0.1667, 0.1667, 0.3668], ["C", 0.3333, 0.5, 0.3668], ["C", 0.5, 0.8333, 0.3668], ["C", 0.5, 0.3333, 0.3668], ["C", 0.6667, 0.6667, 0.3668], ["C", 0.8333, 0.0, 0.3668], ["C", 0.6667, 0.1667, 0.3668], ["C", 0.8333, 0.5, 0.3668], ["C", 0.0, 0.8333, 0.3668], ["C", 0.0, 0.3333, 0.3668], ["H", 0.1667, 0.6667, 0.3433], ["H", 0.3333, 0.0, 0.3433], ["H", 0.1667, 0.1667, 0.3433], ["H", 0.3333, 0.5, 0.3433], ["H", 0.5, 0.8333, 0.3433], ["H", 0.5, 0.3333, 0.3433], ["H", 0.6667, 0.6667, 0.3433], ["H", 0.8333, 0.0, 0.3433], ["H", 0.6667, 0.1667, 0.3433], ["H", 0.8333, 0.5, 0.3433], ["H", 0.0, 0.8333, 0.3433], ["H", 0.0, 0.3333, 0.3433], ["Si", 0.9987, 0.5002, 0.0006], ["Si", 0.1669, 0.8344, 0.0001], ["Si", 0.9997, 0.9996, 0.0009], ["Si", 0.1684, 0.3345, 0.0006], ["Si", 0.3353, 0.6698, 0.0], ["Si", 0.3313, 0.167, 0.9998], ["Si", 0.5004, 0.4996, 0.0001], ["Si", 0.6661, 0.831, 0.0001], ["Si", 0.4997, 0.9997, 0.9997], ["Si", 0.6667, 0.3322, 0.001], ["Si", 0.8348, 0.6646, 0.9997], ["Si", 0.8328, 0.1657, 0.0001], ["C", 0.167, 0.6678, 0.0133], ["C", 0.333, 0.0011, 0.0134], ["C", 0.1661, 0.167, 0.0142], ["C", 0.3345, 0.502, 0.0137], ["C", 0.5014, 0.8342, 0.014], ["C", 0.4988, 0.3324, 0.0136], ["C", 0.6675, 0.6652, 0.0133], ["C", 0.8325, 0.9987, 0.0137], ["C", 0.6665, 0.1653, 0.0138], ["C", 0.8329, 0.4988, 0.0145], ["C", 0.0005, 0.8333, 0.0138], ["C", 0.0005, 0.3336, 0.0135], ["Si", 0.1667, 0.667, 0.0551], ["Si", 0.3331, 0.0003, 0.0551], ["Si", 0.1666, 0.1666, 0.0554], ["Si", 0.3336, 0.5006, 0.0552], ["Si", 0.5004, 0.8335, 0.0552], ["Si", 0.4995, 0.333, 0.0552], ["Si", 0.6667, 0.6661, 0.055], ["Si", 0.8328, 0.9996, 0.0552], ["Si", 0.6666, 0.166, 0.0552], ["Si", 0.8332, 0.4998, 0.0555], ["Si", 0.0002, 0.8332, 0.0552], ["Si", 0.9999, 0.3333, 0.0552], ["C", 0.1667, 0.5, 0.069], ["C", 0.3333, 0.8333, 0.069], ["C", 0.1667, 1.0, 0.069], ["C", 0.3333, 0.3333, 0.069], ["C", 0.5, 0.6667, 0.069], ["C", 0.5, 0.1667, 0.069], ["C", 0.6667, 0.5, 0.069], ["C", 0.8333, 0.8333, 0.069], ["C", 0.6667, 1.0, 0.069], ["C", 0.8333, 0.3333, 0.069], ["C", 0.0, 0.6667, 0.069], ["C", 0.0, 0.1667, 0.069], ["Si", 0.1667, 0.5, 0.1106], ["Si", 0.3333, 0.8333, 0.1106], ["Si", 0.1667, 1.0, 0.1106], ["Si", 0.3333, 0.3333, 0.1106], ["Si", 0.5, 0.6667, 0.1106], ["Si", 0.5, 0.1667, 0.1106], ["Si", 0.6667, 0.5, 0.1106], ["Si", 0.8333, 0.8333, 0.1106], ["Si", 0.6667, 1.0, 0.1106], ["Si", 0.8333, 0.3333, 0.1106], ["Si", 0.0, 0.6667, 0.1106], ["Si", 0.0, 0.1667, 0.1106], ["C", 0.1667, 0.6667, 0.1245], ["C", 0.3333, 0.0, 0.1245], ["C", 0.1667, 0.1667, 0.1245], ["C", 0.3333, 0.5, 0.1245], ["C", 0.5, 0.8333, 0.1245], ["C", 0.5, 0.3333, 0.1245], ["C", 0.6667, 0.6667, 0.1245], ["C", 0.8333, 0.0, 0.1245], ["C", 0.6667, 0.1667, 0.1245], ["C", 0.8333, 0.5, 0.1245], ["C", 0.0, 0.8333, 0.1245], ["C", 0.0, 0.3333, 0.1245], ["Si", 0.1667, 0.6667, 0.1659], ["Si", 0.3333, 0.0, 0.1659], ["Si", 0.1667, 0.1667, 0.1659], ["Si", 0.3333, 0.5, 0.1659], ["Si", 0.5, 0.8333, 0.1659], ["Si", 0.5, 0.3333, 0.1659], ["Si", 0.6667, 0.6667, 0.1659], ["Si", 0.8333, 0.0, 0.1659], ["Si", 0.6667, 0.1667, 0.1659], ["Si", 0.8333, 0.5, 0.1659], ["Si", 0.0, 0.8333, 0.1659], ["Si", 0.0, 0.3333, 0.1659], ["C", 1.0, 0.5, 0.1796], ["C", 0.1667, 0.8333, 0.1796], ["C", 0.0, 0.0, 0.1796], ["C", 0.1667, 0.3333, 0.1796], ["C", 0.3333, 0.6667, 0.1796], ["C", 0.3333, 0.1667, 0.1796], ["C", 0.5, 0.5, 0.1796], ["C", 0.6667, 0.8333, 0.1796], ["C", 0.5, 1.0, 0.1796], ["C", 0.6667, 0.3333, 0.1796], ["C", 0.8333, 0.6667, 0.1796], ["C", 0.8333, 0.1667, 0.1796], ["Si", 1.0, 0.5, 0.2212], ["Si", 0.1667, 0.8333, 0.2212], ["Si", 0.0, 0.0, 0.2212], ["Si", 0.1667, 0.3333, 0.2212], ["Si", 0.3333, 0.6667, 0.2212], ["Si", 0.3333, 0.1667, 0.2212], ["Si", 0.5, 0.5, 0.2212], ["Si", 0.6667, 0.8333, 0.2212], ["Si", 0.5, 1.0, 0.2212], ["Si", 0.6667, 0.3333, 0.2212], ["Si", 0.8333, 0.6667, 0.2212], ["Si", 0.8333, 0.1667, 0.2212], ["C", 0.1667, 0.6667, 0.2351], ["C", 0.3333, 0.0, 0.2351], ["C", 0.1667, 0.1667, 0.2351], ["C", 0.3333, 0.5, 0.2351], ["C", 0.5, 0.8333, 0.2351], ["C", 0.5, 0.3333, 0.2351], ["C", 0.6667, 0.6667, 0.2351], ["C", 0.8333, 0.0, 0.2351], ["C", 0.6667, 0.1667, 0.2351], ["C", 0.8333, 0.5, 0.2351], ["C", 0.0, 0.8333, 0.2351], ["C", 0.0, 0.3333, 0.2351], ["H", 0.1667, 0.6667, 0.2586], ["H", 0.3333, 0.0, 0.2586], ["H", 0.1667, 0.1667, 0.2586], ["H", 0.3333, 0.5, 0.2586], ["H", 0.5, 0.8333, 0.2586], ["H", 0.5, 0.3333, 0.2586], ["H", 0.6667, 0.6667, 0.2586], ["H", 0.8333, 0.0, 0.2586], ["H", 0.6667, 0.1667, 0.2586], ["H", 0.8333, 0.5, 0.2586], ["H", 0.0, 0.8333, 0.2586], ["H", 0.0, 0.3333, 0.2586], ["O", 0.0387, 0.3424, 0.9063], ["Hf", 0.356, 0.847, 0.9347], ["Zn", 0.4334, 0.6975, 0.7129], ["O", 0.1525, 0.2123, 0.7959], ["Hf", 0.1427, 0.9921, 0.9342], ["O", 0.1687, 0.8381, 0.9629], ["O", 0.4905, 0.4947, 0.9637], ["Hf", 0.6626, 0.0047, 0.885], ["O", 0.6715, 0.8396, 0.6399], ["O", 0.4384, 0.4341, 0.7984], ["O", 0.1011, 0.5212, 0.7517], ["O", 0.5429, 0.6261, 0.6867], ["Hf", 0.7456, 0.1577, 0.8201], ["O", 0.2033, 0.1006, 0.7397], ["Zn", 0.0005, 0.3352, 0.9464], ["O", 0.3349, 0.0522, 0.6908], ["O", 0.4944, 0.3007, 0.7407], ["Hf", 0.3105, 0.2978, 0.7609], ["O", 0.8617, 0.242, 0.7353], ["O", 0.3169, 0.635, 0.6371], ["O", 0.5652, 0.0846, 0.7428], ["O", 0.8405, 0.1644, 0.964], ["Hf", 0.8759, 0.7927, 0.7591], ["Zn", 0.8277, 0.9905, 0.9449], ["O", 0.9891, 0.9101, 0.6894], ["O", 0.6365, 0.153, 0.9023], ["O", 0.5108, 0.8396, 0.9104], ["Hf", 0.4925, 0.2902, 0.814], ["O", 0.6658, 0.3392, 0.6372], ["O", 0.5316, 0.7942, 0.7489], ["O", 0.0615, 0.2431, 0.6915], ["Hf", 0.9754, 0.6441, 0.9337], ["O", 0.5397, 0.7782, 0.8151], ["O", 0.2649, 0.8472, 0.7447], ["O", 0.3577, 0.1432, 0.7871], ["Zn", 0.8431, 0.4948, 0.6631], ["O", 0.4803, 0.3182, 0.91], ["O", 0.9897, 0.9206, 0.7927], ["O", 0.3706, 0.1754, 0.8458], ["O", 0.8925, 0.0011, 0.7458], ["Hf", 0.2099, 0.5281, 0.8912], ["O", 0.7501, 0.0567, 0.7838], ["O", 0.1693, 0.6633, 0.9169], ["O", 0.0158, 0.5515, 0.6918], ["O", 0.1622, 0.3739, 0.8579], ["O", 0.5569, 0.9988, 0.8459], ["Hf", 0.4999, 0.6453, 0.7828], ["Hf", 0.6572, 0.3214, 0.9236], ["O", 0.4941, 0.4962, 0.6349], ["Hf", 0.6899, 0.9945, 0.7398], ["O", 0.6643, 0.3276, 0.9655], ["Hf", 0.7835, 0.7888, 0.677], ["Hf", 0.026, 0.1724, 0.8777], ["O", 0.7209, 0.9321, 0.6967], ["O", 0.1771, 0.335, 0.6364], ["O", 0.6683, 0.8268, 0.9638], ["Zn", 0.3856, 0.1387, 0.8849], ["Zn", 0.0497, 0.0828, 0.7136], ["O", 0.8437, 0.0214, 0.9039], ["Hf", 0.3478, 0.4588, 0.6643], ["Hf", 0.3618, 0.0527, 0.734], ["O", 0.0754, 0.0545, 0.8518], ["Hf", 0.504, 0.2196, 0.6675], ["O", 0.1752, 0.8265, 0.6397], ["Hf", 0.9761, 0.1946, 0.7724], ["Hf", 0.6009, 0.9666, 0.6651], ["O", 0.002, 0.8221, 0.9143], ["Hf", 0.1948, 0.6749, 0.6664], ["Zn", 0.1599, 0.9868, 0.6622], ["O", 0.1753, 0.3376, 0.9643], ["O", 0.3344, 0.1631, 0.6373], ["O", 0.8241, 0.6698, 0.6424], ["O", 0.4878, 0.9918, 0.9642], ["O", 0.8279, 0.4889, 0.9095], ["O", 0.4066, 0.8221, 0.683], ["O", 0.9521, 0.3034, 0.8059], ["O", 0.4159, 0.3426, 0.6863], ["O", 0.0054, 0.0094, 0.6376], ["Hf", 0.5747, 0.4918, 0.7158], ["O", 0.7686, 0.6885, 0.7171], ["O", 0.961, 0.6737, 0.7673], ["Zn", 0.9897, 0.1734, 0.6542], ["O", 0.3141, 0.989, 0.913], ["O", 0.3454, 0.6859, 0.964], ["O", 0.2521, 0.5406, 0.6928], ["O", 0.6943, 0.677, 0.778], ["Zn", 0.1574, 0.4265, 0.8184], ["Zn", 0.5069, 0.678, 0.9413], ["O", 0.1393, 0.3091, 0.7449], ["O", 0.3659, 0.5212, 0.9134], ["O", 0.0008, 0.9988, 0.9646], ["O", 0.4958, 0.0242, 0.6361], ["O", 0.2898, 0.6847, 0.8615], ["O", 0.3162, 0.1703, 0.9634], ["O", 0.8092, 0.1437, 0.6382], ["O", 0.6284, 0.1407, 0.6859], ["O", 0.4258, 0.5075, 0.7431], ["O", 0.2303, 0.8581, 0.811], ["Hf", 0.3341, 0.3428, 0.936], ["O", 0.6759, 0.2945, 0.8166], ["Zn", 0.6996, 0.2695, 0.7223], ["Hf", 0.3787, 0.8066, 0.8288], ["Hf", 0.1517, 0.6989, 0.7732], ["O", 0.8388, 0.138, 0.8565], ["O", 0.2696, 0.6187, 0.7999], ["O", 0.1739, 0.1703, 0.9112], ["O", 0.997, 0.5003, 0.9644], ["Hf", 0.0551, 0.4077, 0.7158], ["Hf", 0.1609, 0.028, 0.8155], ["O", 0.0133, 0.521, 0.6379], ["O", 0.6864, 0.4041, 0.6943], ["O", 0.8482, 0.6595, 0.9645]]}, "definitions": "The barrier for holes is the channel's valence edge less the insulator's, and that for electrons is the insulator's conduction edge less the channel's. By our own rule, the glass's valence edge passes over one filled level for every 20 anions, which in oxides usually puts it 0.2 to 0.7 eV under the highest, and with nitrogen can put it further. Its conduction edge passes over up to as many empty levels that are spread over fewer than ten atoms.", "run_times": ["r²SCAN and HSE06 on the channel's crystal (8 atoms): 8 s on 16 vCPUs (Intel Xeon).", "melt, quench and vibrations of the glass with PET-MAD, 6 runs (108 atoms): 2,441 to 2,652 s each on 4 vCPUs (AMD EPYC).", "r²SCAN relaxation of the glass in the DFT code, 6 runs (108 atoms): 126 to 662 s each on 16 vCPUs (AMD EPYC, Intel Xeon).", "levels of the glass in the DFT code, once with HSE06 and twice with dielectric-dependent PBE0, 6 runs (108 atoms): 443 to 1,115 s each on 16 vCPUs (AMD EPYC, Intel Xeon).", "melt and quench of the insulator on the channel with PET-MAD, 10 runs (280 atoms): 715 to 3,038 s each on 16 vCPUs (AMD EPYC, Intel Xeon).", "r²SCAN relaxation of the stack in the DFT code, 10 runs (376 atoms): 343 to 700 s each on 16 vCPUs (AMD EPYC, Intel Xeon)."]}